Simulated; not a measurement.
{"formula": "TaNb5Pt2", "space_group": "P-4m2", "property": "electric field gradients and quadrupole couplings", "method": {"name": "r²SCAN", "program": "dft", "known_error": "These runs use's own PAW data, which differ from the ground state's."}, "notes": ["The gradients are for atoms at rest. Vzz is the tensor's principal value of largest size. A coupling is the size of eQVzz/h, for the isotope's tabulated quadrupole moment Q (Stone, IAEA, INDC(NDS)-0833, 2021). A site's number counts its element's sites in the structure's order.", "Spin–orbit coupling is left out, which can move the gradients at and beside Ta and Pt. In our tests it moved some heavy elements' by next to nothing, and Bi's in Bi₂Se₃ by over half.", "We haven't compared a gradient at Pt with measurement, so the known error doesn't cover it."], "caution": "Some of these results are doubtful; see the notes after them.", "structure": {"cell": {"a": 5.158, "c": 5.194}, "sites": [["Ta", "1a", 0, 0, 0], ["Nb", "1d", 0, 0, 0.5], ["Nb", "4k", 0.2491, 0.5, 0.2546], ["Pt", "2g", 0, 0.5, 0.7597]], "relaxed_in": "r²SCAN", "starting_structure": "a calculated one from the Open Quantum Materials Database"}, "values": {"sites": {"Ta": {"Vzz_1e21_V_per_m2": 10.4, "asymmetry": 0.0, "isotope": "181Ta", "quadrupole_coupling_size_MHz": 799, "highest_NQR_line_MHz": 171}, "Nb1": {"Vzz_1e21_V_per_m2": 7.2, "asymmetry": 0.0, "isotope": "93Nb", "quadrupole_coupling_size_MHz": 55.7, "highest_NQR_line_MHz": 9.28}, "Nb2": {"Vzz_1e21_V_per_m2": 8.23, "asymmetry": 0.17, "isotope": "93Nb", "quadrupole_coupling_size_MHz": 63.6, "highest_NQR_line_MHz": 10.6}, "Pt": {"Vzz_1e21_V_per_m2": -1.97, "asymmetry": 0.19, "Vzz_axis": "at right angles to c"}}}, "ground_state": {"method": "r²SCAN", "program": "dft", "energy_above_hull_meV_per_atom": 0, "magnetic_order": "none"}, "notes_on_the_results": {"notes": ["By Löwdin's projections in the DFT code, Pt's d orbitals hold 8.73 electrons, and dxy + dx²−y² − (dxz + dyz)/2 − dz² is 0.00, with z along the axis of Vzz. These counts move charge from anions to cations, so they compare only between sites with like neighbours, and to about 0.03 electron. A positive imbalance makes Vzz more positive, but uneven p orbitals, which aren't counted, often outweigh it.", "The gradient at Pt is what is left of large parts that cancel.", "At Ta, Nb1 and Nb2, a coarser mesh of k-points may change the gradient by up to a quarter, or by 0.04 × 10²¹ V/m² where it is small."]}, "run_times": {"this_property": ["r²SCAN single point with electric field gradients (8 atoms, 2,662 k-points): 3.2 min on 4 vCPUs (Intel Xeon).", "r²SCAN single point with electric field gradients on a coarser k-mesh as a check (8 atoms, 1,296 k-points): 62 s on 4 vCPUs (Intel Xeon).", "r²SCAN single point (8 atoms, 640 k-points): 30 s on 4 vCPUs (AMD EPYC).", "Together these used 19 vCPU-minutes."]}}